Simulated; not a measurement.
{"formula": "BaB2Se4", "space_group": "Cccm", "property": "point defect", "of": {"defect": "Se on B's site"}, "method": {"name": "DD-RSH-CAM supercell at one k-point, with the atoms held where r²SCAN+rVV10 left them after a search in PBEsol, and corrected for its size", "program": "VASP 6.6.1, with our DFT code for the band gap and the permittivities, and pydefect 0.10.1 for the correction"}, "notes": ["Charges from +3 to −3 were calculated, in a supercell of 56 atoms whose images lie 11.1 Å apart. There, at one mean-value k-point, away from Γ, VASP relaxed 25 defect structures with PBEsol, and then, with r²SCAN+rVV10, the best at each charge that the defect held. A relaxation stops, often at its first step in the second functional, once it is predicted to gain under 4 meV more in the first or 8 meV in the second, and that gain is counted. One that runs out of steps may have up to 50 meV left. The size correction (after Kumagai and Oba) uses a static permittivity of 7.5 to 9.9 by axis.", "Only the nearest neighbours are listed, so longer bonds may be left out.", "The remaining notes are on the crystal's structure and ground state.", "The crystal lies 16 meV per atom above another structure of this formula, one built by analogy with a form of BaB₂S₄, in space group Cc.", "The gap in r²SCAN+rVV10 is typically 20 to 30% too narrow, by our tests."], "caution": "Some of these results are doubtful; see the notes after them.", "values": {"host_band_gap_eV": 3.03, "stable_charges": null, "transition_levels": [{"charges": "+3/+1", "above_valence_band_eV": null, "below_conduction_band_eV": null}, {"charges": "+1/0", "above_valence_band_eV": null, "below_conduction_band_eV": null}, {"charges": "0/-1", "above_valence_band_eV": null, "below_conduction_band_eV": null}, {"charges": "-1/-2", "above_valence_band_eV": null, "below_conduction_band_eV": null}, {"charges": "-2/-3", "above_valence_band_eV": null, "below_conduction_band_eV": null}]}, "structure": {"cell": {"a": 5.542, "b": 11.079, "c": 11.089}, "sites": [["Ba", "4a", 0, 0, 0.25], ["B", "8l", 0.0002, 0.2517, 0], ["Se", "8k", 0.25, 0.25, 0.1393], ["Se", "8l", 0.2495, 0.8894, 0]], "relaxed_in": "r²SCAN+rVV10", "starting_structure": "a calculated one, made by putting other elements into a structure from the Materials Project or the Crystallography Open Database and relaxing it with the learned potential PET-OMat"}, "ground_state": {"method": "r²SCAN+rVV10", "program": "our DFT code", "energy_above_hull_meV_per_atom": 16, "magnetic_order": "none"}, "notes_on_the_results": {"notes": ["VASP then ran DD-RSH-CAM on seven of the defect's structures and on the perfect cell, with the atoms held. Those are the states that were stable in r²SCAN or might become so, and the hybrid hasn't tested any other charge. The valence-band top is the perfect cell's highest level, moved by r²SCAN's step from its k-point to the true top, and the gap of 3.0 eV is DD-RSH-CAM's by our DFT code. DD-RSH-CAM's share of exact exchange falls from 100% at short range to 19% at long range, which is the inverse of the crystal's electronic permittivity, and is half way between at 0.4 Å.", "As the Fermi level rises through the gap, the defect's charge seems to go from +3 to +1, then 0, then −1, then −2, then −3. (+3/+1) isn't settled: at a charge of +2, its electron might trap itself in so polar a crystal, and no distortion that would trap it was calculated. Whatever that state's energy, the charges +3 and +1 cross 0.81 eV above the valence-band top and 2.23 eV below the conduction-band bottom. The charge of +1 may not be stable at all, since the state at a charge of +2 may lie lower. (+1/0) isn't settled, and came out 0.97 eV above the valence-band top and 2.06 eV below the conduction-band bottom. (0/−1) isn't settled, and came out 1.11 eV above the valence-band top and 1.92 eV below the conduction-band bottom. (−1/−2) isn't settled, and came out 2.53 eV above the valence-band top and 0.51 eV below the conduction-band bottom. (−2/−3) isn't settled, and came out 2.71 eV above the valence-band top and 0.33 eV below the conduction-band bottom.", "Counting from the valence-band top, the study from r²SCAN+rVV10's energies, in HSE06's gap of 2.5 eV, has (+3/+1) unsettled at 0.21 eV; (+1/0) unsettled at 0.40 eV; (0/−1) at 0.97 eV; (−1/−2) at 1.98 eV; (−2/−3) at 2.27 eV. That puts (0/−1) 1.57 eV, (−1/−2) 0.56 eV and (−2/−3) 0.27 eV below HSE06's conduction-band bottom. That study's energy at a charge of 0 isn't plain r²SCAN's, whose self-interaction tends to spread a carrier. The trapped hole's energy is taken from its orbital, as calculated in the same structure without that carrier. Not all of that study's levels are settled.", "At a charge of +3, it has 4 Se at 2.32 to 2.79 Å, where B had 4 Se at 2.07 Å, and lies 0.3 Å off the site, and 2 Se atoms have moved 0.7 to 0.9 Å away from the defect's site, and two Se have formed a bond of 2.44 Å. At a charge of +1, it has 4 Se at 2.47 to 2.53 Å and 2 B at 2.91 to 2.98 Å, where B had 4 Se at 2.07 Å and 2 B at 2.77 Å. At a charge of 0, with one unpaired electron and 60% of the atoms' spin on one Se, it has 3 Se at 2.41 to 2.68 Å, where B had 4 Se at 2.07 Å (of which 1 Se is now 3.26 Å away), and lies 1.1 Å off the site, and one Se atom has moved 1.3 Å away from the defect's site. At a charge of −1, it has 3 Se at 2.41 to 2.75 Å, where B had 4 Se at 2.07 Å (of which 1 Se is now 3.53 Å away), and lies 1.2 Å off the site, and one Se atom has moved 1.4 Å away from the defect's site. At a charge of −2, with one unpaired electron and 87% of the atoms' spin on two Se, it has 3 Se at 2.44 to 2.96 Å, where B had 4 Se at 2.07 Å (of which 1 Se is now 3.66 Å away), and lies 1.5 Å off the site, and one Se atom has moved 1.3 Å away from the defect's site.", "At a charge of +3, DD-RSH-CAM leaves a force of 0.8 eV/Å, net of any in the perfect cell, on an atom, so that state might gain up to some tenths of an eV by relaxing. With self-interaction taken out, the study in r²SCAN traps a hole 0.97 eV from the valence-band top, at a charge of 0. Methods can differ by half an eV or more on such a carrier, even on one structure."], "on_the_method": {"known_error": "This sort of defect wasn't checked systematically, but donors' levels deeper than 0.1 eV were 0.4 eV from measured ones on average, and anion vacancies' 0.2 eV."}}, "run_times": {"this_property": ["Our DFT code, r²SCAN DFPT permittivity and Born charges with their ground state (14 atoms, 48 k-points, further k-points of its own for the field's response): 38 s on 16 vCPUs (Intel Xeon).", "Our DFT code, RPA@r²SCAN dielectric matrix at one q-point with its ground state (14 atoms, 3 k-points, 1,420 empty bands, 150 eV screening cutoff): 59 s on 16 vCPUs (Intel Xeon).", "Our DFT code, DD-RSH-CAM single point (14 atoms, 24 k-points): 98 s on 16 vCPUs (Intel Xeon).", "Our DFT code, DD-RSH-CAM's screened stand-in single point with band energies (14 atoms, 24 k-points, bands at 1 k-point): 76 s on 16 vCPUs (Intel Xeon).", "Our DFT code, r²SCAN single point, 2 runs (14 atoms): 9 s (24 k-points) and 20 s (144 k-points) on 4 vCPUs (AMD EPYC).", "Our DFT code, r²SCAN single point with band energies (14 atoms, 24 k-points, bands at 56 k-points): 12 s on 16 vCPUs (AMD EPYC).", "Our DFT code, r²SCAN single point with band energies, 2 runs (14 atoms): 12 s (81 k-points, bands at 4 k-points) and 13 s (24 k-points, bands at 8 k-points) on 4 vCPUs.", "Our DFT code, HSE06 single point with band energies (14 atoms, 24 k-points, bands at 1 k-point): 96 s on 16 vCPUs (Intel Xeon).", "Our DFT code, r²SCAN DFPT Γ-point phonons, permittivity and Born charges with their ground state (14 atoms, 48 k-points, further k-points of its own for the field's response): 2.6 min on 16 vCPUs (Intel Xeon).", "pydefect, finite-size charge corrections, 38 runs: 2 to 5 s each on 4 vCPUs (AMD EPYC), summing to 89 s.", "Its runs, timed or not, include those on the perfect crystal, and the semilocal search for the defect's structures."]}}